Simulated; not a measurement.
{"material": "AlN with Lu on 33.3% of the cation sites, as a (0001) film at -3% biaxial strain", "series": ["AlN with 16 X on cation sites, in a cell of 48 formula units, as a film at -3% strain: the element X changes", "AlN with n Lu on cation sites, in a cell of 48 formula units, as a film at -3% strain: the number n changes", "AlN with 16 Lu on cation sites, in a cell of 48 formula units, as a film: the strain changes"], "method": "Plane-wave PAW DFT in our DFT code, with static nuclei, in a neutral periodic cell of 48 formula units, Al32Lu16N48. Structures were searched with the learned potential PET-MAD, which also proposed the steps, and relaxed on r²SCAN+rVV10's forces at the k-point (¼, ¼, ¼). Values in r²SCAN, PBEsol and LDA are each relaxed again in that functional, on its own lattice, and HSE06's are single points on the r²SCAN+rVV10 structures. Energies, gaps and charges are taken on four k-points that include Γ, after a search for lower electronic states, which also tries spin in the main method, and in the others if the gap is narrow. A gap is between the last filled and the first empty level there, a defect's included. The smooth cutoff is centred at 570 eV, or 510 eV in HSE06. The film is a bulk cell with no surfaces, whose plane is held at this strain from the same composition's stress-free wurtzite phase (positive is tensile). Its height is free. The cations are in one fixed quasi-random arrangement. Coordinations are Hoppe's effective ones, with their weighted bond lengths. The dopants' and vacancies' sites aren't searched again in the reversed state, so it can differ in energy. Uniform reversal is a climbing elastic band on which the columns of atoms along c are held in step. The atoms are otherwise free. A barrier is its top over the starting state. That top wasn't tested for a second unstable direction, so a lower way may lie beside it. The polarisation is half the charge that a reversal moves along c, by Berry phases. Those phases, and the images' and the reversed state's energies, are at (¼, ¼, ¼). The steepest slope is the field along c at which the band's own path would run downhill throughout. Nothing is relaxed in a field, so it only estimates the intrinsic coercive field. Real films switch by nuclei and moving walls, at lower fields. The free path holds no atoms, and its barrier depends on the cell's size. It was searched with PET-MAD, on which its way between the saddles rests. The other methods have only the saddle that is highest in the main one.", "known_errors": ["The checks against measurements give mean differences, for r²SCAN+rVV10 unless another method is named. Our marks were set beforehand. A value's is in brackets, and changes between compositions or stresses have to be within 50% of their size, with 80% going the right way.", "The polarisation, against the remanent one of AlScN, AlBN, AlYN, AlGdN, GaScN and ZnMgO films: 7% off on 15 values (mark 10%); the changes are 37% off; 6 of 6 go the right way. This met our marks.", "The steepest slope of a uniform reversal's energy against its polarisation, in stress-free cells, against alloy films' coercive fields: 4.0 times as large on 9 values (mark 50%). This missed our marks. In clamped AlScN it's 6 times. Films switch by nuclei and moving walls.", "That slope's relative changes, against those of coercive fields: the changes are 39% off; 12 of 14 go the right way. This met our marks.", "Barriers have no measured values. Other dopants weren't checked, nor the effects of vacancies.", "VASP's r²SCAN+rVV10 differs by 1% on 6 barriers (of 228 meV per formula unit on average).", "In undoped crystals, on 24 barriers (of 409 meV per formula unit on average), the differences from the RPA are 3% for r²SCAN+rVV10, 4% for r²SCAN, 8% for PBEsol, 4% for LDA and 2% for HSE06.", "The free path is searched twice, the second time harder, and the lower sound one is kept. ", "Our DFT code warns that the Berry phases' mesh is coarse, but 2×2×4 k-points changed 7 polarisations by 0.2% at most.", "Another quasi-random arrangement of the dopants changed 12 uniform barriers by 4% on average, and 19 meV per formula unit at most."], "starting_state": {"r²SCAN+rVV10": {"a_A": 3.212, "c_A": 5.272, "c_over_a": 1.641, "mean_u": 0.3787, "least_and_most_buckling_of_a_column_A": [0.4, 0.8], "volume_per_cation_site_A3": 23.55, "by_element": {"Al": {"coordination": 4.0, "bond_A": 1.896, "bader_charge_e": 2.49}, "Lu": {"coordination": 4.0, "bond_A": 2.142, "bader_charge_e": 1.9}, "N": {"coordination": 3.6, "bond_A": 1.939, "bader_charge_e": -2.29}}, "mean_stress_in_the_plane_GPa": -9.2}, "gap_eV": {"r²SCAN+rVV10": 3.69, "HSE06": 4.45}}, "uniform_reversal": {"by the layered hexagonal structure": {"motion": "Each buckled layer flattens, and buckles the other way.", "barrier_meV_per_formula_unit": {"r²SCAN+rVV10": 531.3, "r²SCAN": 526.3, "PBEsol": 495.1, "LDA": 508.1, "HSE06": 532.1}, "polarisation_uC_per_cm2": {"r²SCAN+rVV10": 126.2, "r²SCAN": 125.9, "PBEsol": 125.4, "LDA": 127.5}, "steepest_slope_as_a_field_there_and_back_MV_per_cm": {"r²SCAN+rVV10": [43.7, 44.8], "r²SCAN": [44.7, 45.2], "PBEsol": [38.9, 40.0], "LDA": [49.4, 47.5]}, "reversed_state's_energy_meV_per_formula_unit": {"r²SCAN+rVV10": 3.5, "r²SCAN": 3.6, "PBEsol": 3.1, "LDA": 3.1}, "r²SCAN+rVV10": {"anions'_mean_travel_against_the_cations_A": 1.278, "effective_charge_of_an_anion_over_that_travel_e": -2.9, "images": {"charge_switched_uC_per_cm2": [0.0, 2.8, 10.1, 27.3, 54.0, 91.4, 126.9, 162.4, 196.4, 223.1, 241.5, 249.7, 252.3], "energy_meV_per_formula_unit": [0.0, 10.8, 51.2, 151.5, 316.1, 480.6, 530.8, 481.2, 336.7, 170.6, 58.5, 14.4, 3.5], "largest_force_left_eV_per_A": 0.05}}, "top": {"r²SCAN+rVV10": {"a_A": 3.212, "c_A": 5.104, "c_over_a": 1.589, "mean_u": 0.5004, "least_and_most_buckling_of_a_column_A": [-0.01, 0.02], "volume_per_cation_site_A3": 22.8, "by_element": {"Al": {"coordination": 3.3, "bond_A": 1.801, "bader_charge_e": 2.49}, "Lu": {"coordination": 3.9, "bond_A": 2.104, "bader_charge_e": 1.91}, "N": {"coordination": 2.9, "bond_A": 1.843, "bader_charge_e": -2.3}}, "mean_stress_in_the_plane_GPa": -33.1}, "gap_eV": {"r²SCAN+rVV10": 2.61, "HSE06": 3.34}}}}, "lowest_free_path_found": {"search": "PET-MAD relaxed 10 paths, towards 1 reversed state. The one that was kept, by its r²SCAN+rVV10 top, began as the route by the layered hexagonal structure, taken by single columns. It has 19 high summits in PET-MAD, of which r²SCAN+rVV10 refined 2.", "barrier_meV_per_formula_unit": {"r²SCAN+rVV10": 49.7, "r²SCAN": 42.9, "PBEsol": 50.6, "LDA": 56.2, "HSE06": 35.0}, "r²SCAN+rVV10": {"barrier_eV_per_cell": 2.39, "barrier_over_the_lowest_uniform_one": 0.09, "columns_at_the_top": {"under a fifth of the way": 12, "on their way": 1, "over four fifths of the way": 11}}, "top": {"r²SCAN+rVV10": {"a_A": 3.212, "c_A": 5.431, "c_over_a": 1.691, "mean_u": 0.4926, "least_and_most_buckling_of_a_column_A": [-0.83, 0.84], "volume_per_cation_site_A3": 24.26, "by_element": {"Al": {"coordination": 3.9, "bond_A": 1.884, "bader_charge_e": 2.49}, "Lu": {"coordination": 4.0, "bond_A": 2.151, "bader_charge_e": 1.92}, "N": {"coordination": 3.5, "bond_A": 1.931, "bader_charge_e": -2.3}}, "mean_stress_in_the_plane_GPa": -8.2}, "gap_eV": {"r²SCAN+rVV10": 3.21, "HSE06": 3.91}}}, "changes": {"from": "AlN with Lu on 33.3% of the cation sites, as a (0001) film at 0% biaxial strain", "the barrier to uniform reversal by the layered hexagonal structure, in meV per formula unit": {"r²SCAN+rVV10": 213.9, "r²SCAN": 202.3, "PBEsol": 215.4, "LDA": 225.1, "HSE06": 200.0, "methods_agree_on_the_sign": "yes"}, "the barrier on the lowest free path found, in meV per formula unit": {"r²SCAN+rVV10": 0.5, "r²SCAN": -1.9, "PBEsol": 0.9, "LDA": 3.0, "HSE06": -4.6, "methods_agree_on_the_sign": "no"}, "the polarisation that reverses by the layered hexagonal structure, in μC/cm²": {"r²SCAN+rVV10": 17.0, "r²SCAN": 16.5, "PBEsol": 17.4, "LDA": 18.1, "methods_agree_on_the_sign": "yes"}}, "r²SCAN+rVV10_structure_at_the_top_by_the_layered_hexagonal_structure": {"cell_A": [[9.636, 0.0, 0.0], [0.0, 11.127, 0.0], [0.0, 0.0, 10.208]], "fractional_positions": {"Al": "0.0114 0.0330 0.9786; 0.1646 0.2519 0.9601; 0.0003 0.1606 0.2682; 0.9940 0.0017 0.4588; 0.1620 0.2495 0.4760; 0.9866 0.1715 0.6681; 0.1514 0.4127 0.7047; 0.9941 0.6853 0.2086; 0.1637 0.9353 0.2357; 0.9856 0.4971 0.4681; 0.9809 0.6640 0.7204; 0.1608 0.9257 0.7164; 0.3366 0.1665 0.2204; 0.4987 0.3998 0.2311; 0.5133 0.2437 0.4852; 0.3335 0.5002 0.9654; 0.4992 0.7294 0.9311; 0.5124 0.9250 0.2214; 0.5099 0.7451 0.5049; 0.5162 0.9060 0.7168; 0.8364 0.2472 0.0095; 0.6664 0.1573 0.2233; 0.6816 0.9974 0.5000; 0.8208 0.2468 0.4377; 0.6838 0.1658 0.7313; 0.8400 0.4099 0.7136; 0.6586 0.4975 0.9871; 0.8371 0.9263 0.2174; 0.6729 0.4985 0.4596; 0.8220 0.7500 0.4798; 0.6803 0.6630 0.7171; 0.8548 0.9207 0.7083", "Lu": "0.1602 0.4040 0.2228; 0.9961 0.4869 0.9579; 0.1496 0.7728 0.9653; 0.1450 0.7568 0.4669; 0.3525 0.9940 0.9850; 0.5049 0.2544 0.9719; 0.3555 0.0007 0.4602; 0.3251 0.1619 0.7186; 0.5144 0.4198 0.7160; 0.3237 0.6668 0.2106; 0.3354 0.4902 0.4694; 0.3143 0.6693 0.7191; 0.6861 0.9957 0.9411; 0.8328 0.4188 0.2255; 0.8193 0.7585 0.9563; 0.6583 0.6743 0.2288", "N": "0.9906 0.0046 0.2466; 0.1703 0.2187 0.2567; 0.9873 0.1681 0.4666; 0.1374 0.4106 0.4440; 0.0109 0.0137 0.6916; 0.1401 0.2579 0.6807; 0.0000 0.1906 0.9705; 0.1902 0.4058 0.9856; 0.0023 0.5303 0.1961; 0.1463 0.7712 0.2222; 0.9665 0.6518 0.5044; 0.1600 0.9383 0.4298; 0.9971 0.4955 0.7326; 0.1288 0.7687 0.7100; 0.9904 0.6637 0.9270; 0.1565 0.9497 0.0230; 0.3509 0.0059 0.2269; 0.5002 0.2417 0.2082; 0.3400 0.1875 0.4957; 0.5283 0.4015 0.4961; 0.3375 0.9707 0.7196; 0.5229 0.2349 0.7463; 0.3160 0.1695 0.9442; 0.4973 0.4369 0.9474; 0.3474 0.4833 0.2440; 0.4854 0.7749 0.2214; 0.3413 0.6801 0.4747; 0.5334 0.9039 0.5183; 0.3112 0.4861 0.6911; 0.5170 0.7350 0.7143; 0.3290 0.6609 0.9545; 0.5167 0.8854 0.9204; 0.6730 0.9958 0.2230; 0.8355 0.2316 0.2389; 0.6629 0.1536 0.4439; 0.8318 0.4102 0.4486; 0.6846 0.0043 0.7185; 0.8326 0.2516 0.7083; 0.6850 0.1635 0.0103; 0.8044 0.4034 0.9914; 0.6433 0.4896 0.2478; 0.8419 0.7698 0.2081; 0.6650 0.6649 0.4539; 0.8421 0.9113 0.4972; 0.7018 0.5098 0.6981; 0.8240 0.7589 0.7293; 0.6460 0.6527 0.9909; 0.8833 0.9333 0.9296"}}, "run_times": ["one route's r²SCAN+rVV10 relaxations and elastic bands in our DFT code, with starts and steps from PET-MAD (96 atoms): 1,481 s on 8 vCPUs (AMD EPYC).", "a search for paths with PET-MAD, and its r²SCAN+rVV10 saddles in our DFT code, 2 runs (96 atoms): 3,615 to 9,206 s each on 16 vCPUs (Intel Xeon).", "r²SCAN+rVV10 single points in our DFT code, with a search for lower electronic states and Bader charges (96 atoms): 684 s on 8 vCPUs (Intel Xeon).", "the phases, bands and saddle relaxed again in r²SCAN, in our DFT code, with steps from PET-MAD (96 atoms): 1,221 s on 8 vCPUs (Intel Xeon).", "r²SCAN single points in our DFT code, with a search for lower electronic states (96 atoms): 98 s on 8 vCPUs (AMD EPYC).", "the phases, bands and saddle relaxed again in PBEsol, in our DFT code, with steps from PET-MAD (96 atoms): 1,347 s on 8 vCPUs (Intel Xeon).", "PBEsol single points in our DFT code, with a search for lower electronic states (96 atoms): 132 s on 8 vCPUs (Intel Xeon).", "the phases, bands and saddle relaxed again in LDA, in our DFT code, with steps from PET-MAD (96 atoms): 1,635 s on 8 vCPUs (Intel Xeon).", "LDA single points in our DFT code, with a search for lower electronic states (96 atoms): 96 s on 8 vCPUs (Intel Xeon).", "HSE06 single points in our DFT code, with a search for lower electronic states (96 atoms): 31 s on one H100.", "r²SCAN+rVV10 single points in our DFT code, with a search for lower electronic states and Berry phases (96 atoms): 416 s on 8 vCPUs (AMD EPYC 9755).", "r²SCAN single points in our DFT code, with a search for lower electronic states and Berry phases (96 atoms): 413 s on 8 vCPUs (Intel Xeon).", "PBEsol single points in our DFT code, with a search for lower electronic states and Berry phases (96 atoms): 260 s on 8 vCPUs (Intel Xeon).", "LDA single points in our DFT code, with a search for lower electronic states and Berry phases (96 atoms): 256 s on 8 vCPUs (Intel Xeon)."]}